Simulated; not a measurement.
{"formula": "BiAsO4", "space_group": "P2_1/c", "property": "point defect", "of": {"defect": "interstitial H"}, "method": {"name": "DD-RSH-CAM supercell at one k-point, with the atoms held where r²SCAN left them after a search in PBEsol, and corrected for its size", "program": "VASP 6.6.1, with our DFT code for the band gap and the permittivities, and pydefect 0.10.1 for the correction", "known_error": "Hydrogen's levels were 0.13 eV from measured ones on average in eight semiconductors, though in wide gaps it came out deep where a shallow state is also seen."}, "notes": ["Charges from +1 to −1 were calculated, in a supercell of 72 atoms whose images lie 9.9 Å apart. There, at one mean-value k-point, away from Γ, VASP relaxed eleven defect structures with PBEsol, and then, with r²SCAN, the best at each charge that the defect held. A relaxation stops, often at its first step in the second functional, once it is predicted to gain under 4 meV more in the first or 8 meV in the second, and that gain is counted. One that runs out of steps may have up to 50 meV left. The size correction (after Kumagai and Oba) uses a static permittivity of 23 to 73 by axis.", "Only its likeliest places were calculated, so a lower one may have been missed. Only the nearest neighbours are listed, so longer bonds may be left out.", "In our tests on nine oxides of Zn, Cd or main-group metals, DD-RSH-CAM's gap was always wider than the measured one, by 0.7 eV on average. So this gap may be too wide, and levels may lie nearer one edge or both than is given.", "The remaining notes are on the crystal's structure and ground state.", "With spin–orbit coupling a gap in r²SCAN is usually too narrow, so it needn't be nearer the real one than the gap without."], "caution": "Some of these results are doubtful; see the notes after them.", "structure": {"cell": {"a": 6.744, "b": 7.206, "c": 8.301, "beta": 126.66}, "sites": [["Bi", "4e", 0.1971, 0.1323, 0.2824], ["As", "4e", 0.3137, 0.6636, 0.202], ["O", "4e", 0.1347, 0.6433, 0.6124], ["O", "4e", 0.1629, 0.5035, 0.2372], ["O", "4e", 0.3599, 0.6018, 0.0267], ["O", "4e", 0.3878, 0.2076, 0.1084]], "relaxed_in": "r²SCAN", "starting_structure": "a measured one from the Crystallography Open Database"}, "values": {"host_band_gap_eV": 5.82, "stable_charges": [1, -1], "transition_levels": [{"charges": "+1/-1", "above_valence_band_eV": 4.51, "below_conduction_band_eV": 1.3}]}, "ground_state": {"method": "r²SCAN", "program": "our DFT code", "energy_above_hull_meV_per_atom": 0, "magnetic_order": "none"}, "notes_on_the_results": {"notes": ["VASP then ran DD-RSH-CAM on three of the defect's structures and on the perfect cell, with the atoms held. Those are the states that were stable in r²SCAN or might become so, and the hybrid hasn't tested any other charge. The valence-band top is the perfect cell's highest level, moved by r²SCAN's step from its k-point to the true top, and the gap of 5.8 eV is DD-RSH-CAM's by our DFT code. These values leave out spin–orbit coupling, which narrows the ground state's gap by 0.48 eV. DD-RSH-CAM's share of exact exchange falls from 100% at short range to 22% at long range, which is the inverse of the crystal's electronic permittivity, and is half way between at 0.4 Å.", "As the Fermi level rises through the gap, the defect's charge goes from +1 to −1. (+1/−1) lies 4.51 eV above the valence-band top and 1.30 eV below the conduction-band bottom. It takes more than one electron at once (negative U), and there the charge 0 lies 0.38 eV higher.", "Counting from the valence-band top, the study from r²SCAN's energies, in HSE06's gap of 4.8 eV, has (+1/−1) at 3.53 eV. That puts (+1/−1) 1.29 eV below HSE06's conduction-band bottom.", "At a charge of +1, it has 1 O at 1.04 Å. At a charge of −1, it has 1 As at 1.51 Å.", "At a charge of −1, DD-RSH-CAM leaves a force of 1.2 eV/Å, net of any in the perfect cell, on an atom, so that state might gain up to some tenths of an eV by relaxing.", "Another form of this crystal is 1 meV per atom lower, so this one may be unstable to a distortion that this supercell can't hold.", "The remaining notes are on the crystal's structure and ground state.", "Without spin–orbit coupling, a wide gap in r²SCAN of an oxide of Bi is typically within about 10% of the measured edge of absorption."]}, "run_times": {"this_property": ["Our DFT code, r²SCAN DFPT permittivity and Born charges with their ground state (24 atoms, 36 k-points, further k-points of its own for the field's response): 29 s on 16 vCPUs (AMD EPYC).", "Our DFT code, RPA@r²SCAN dielectric matrix at one q-point with its ground state (24 atoms, 2 k-points, 1,350 empty bands, 150 eV screening cutoff): 41 s on 16 vCPUs (AMD EPYC).", "Our DFT code, DD-RSH-CAM single point (24 atoms, 20 k-points): 73 s on 16 vCPUs (AMD EPYC).", "Our DFT code, DD-RSH-CAM's screened stand-in single point with band energies (24 atoms, 20 k-points, bands at 5 k-points): 2.1 min on 16 vCPUs (AMD EPYC).", "Our DFT code, r²SCAN single point (24 atoms, 36 k-points): 14 s on 4 vCPUs (AMD EPYC).", "Our DFT code, HSE06 single point with band energies (24 atoms, 20 k-points, bands at 5 k-points): 2.2 min on 16 vCPUs (AMD EPYC).", "Our DFT code, r²SCAN single point with band energies (24 atoms, 60 k-points, bands at 4 k-points): 23 s on 4 vCPUs (AMD EPYC).", "Our DFT code, r²SCAN DFPT Γ-point phonons, permittivity and Born charges with their ground state (24 atoms, 36 k-points, further k-points of its own for the field's response): 76 s on 16 vCPUs (AMD EPYC).", "pydefect, finite-size charge corrections, 13 runs: 2 to 3 s each on 4 vCPUs, summing to 30 s.", "Its runs, timed or not, include those on the perfect crystal, and the semilocal search for the defect's structures."]}}